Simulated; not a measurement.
{"series": "O₂ molecules in amorphous InGaZnO₄ of low density (5.24 g/cm³)", "what_changes": "the site", "about": "These values are gathered from the members' own records, and the series may have further members that aren't given here. A pair of members is compared in the methods that have both. The methods disagree on it if two put it in opposite orders, each by more than any stated margin, and it's otherwise too close to tell if one is within that margin. Signs are counted likewise. A percentage is null where the mean size is within the margin. Agreement between methods doesn't show that they're right.", "quantities": [{"quantity": "the barrier of the lowest hop found at charge 0 (O₂ moves to another place), in eV", "methods_and_checks": ["Plane-wave PAW DFT in our DFT code, in periodic amorphous cells of about 72 metal atoms that a learned potential quenched and r²SCAN relaxed. r²SCAN found the structures, and the hybrids are single points there. DD-PBE0 has 1/ε∞ of exact exchange, and HISS is a double range-separated hybrid. Each site is an O that was chosen beside its cell's widest void. \"HSE06, relaxed\" is no single point, but has each structure converged again in HSE06. At each charge DFT relaxed starting structures about the site. Where a first round of those gave a form of the wanted sort, with an even number of electrons, a learned potential proposed more. The lowest form of that sort was taken, which needn't be the lowest in the cell. Where hops were searched, it then settled, step by step, into any lower minimum that it reaches with its charge kept, either over less than 0.2 eV or, if that minimum is no hop away, by a way no higher than its lowest hop. The film wasn't annealed about it. The two added O stay bonded: as a molecule at 0, a superoxide at −1 and a peroxide at −2. Unlike other even forms, the molecule was relaxed with spin, as a triplet, and has to keep at least 1.4 of its spin of 2 on its own atoms. Two separate added O may lie lower, and so may the charge −4, as two oxide ions. The first starts lay within about 3.5 Å of the chosen O, and were followed wherever they relaxed to. No dispersion correction was added, which would lower a molecule's energy in the film. Its turning and rattling are treated as harmonic vibrations, which is crude in a wide void. A hop moves the defect by over 1.5 Å, or changes which anions are bonded to each other. It keeps its charge all the way, and in r²SCAN has a barrier back of at least 0.15 eV. Ways on which the charge leaves for a band weren't aimed at, and don't count. A hop may only cross the void that it's in, and leaving that can take several times as much, so the lowest doesn't show how mobile it is. It starts beside its cell's widest void, so the barriers to leaving that are probably higher than those between narrower places. Only the triplet's moves to other voids were aimed at, and at most sites only to those in which the molecule has at least 1.6 of its spin. That shuts out narrow voids, and any where it shares its spin with the film's O. A way counts if it keeps 1.4 at every minimum, though it may have less at a saddle. Splitting, or bonding to the film's O as a singlet, may be easier. A hop's barrier is r²SCAN's highest saddle over the start, with no zero-point energy or correction for images. Where it has several, those within 0.1 eV of that one were tested too, and some lower ones, as where its prefactor is large. Its rate adds the waiting time over any of them that lengthens the wait by a quarter or more in some method. An untested one may still be the slowest. A rate is along that one way, and counts no time in any minimum but the start. A hop's end may fall further. A single hop may be undone, so these aren't the activation energies of diffusion. A hop is a site's lowest of its sort in r²SCAN, even where the defect would sooner ionise. A site has no value where none of that sort was converged, and may have none where its search suggests a lower one, so those that have one needn't be typical. Nor has it one in a method in which the hop is shallow, with a filled level at its start or a counted saddle over the conduction edge or within 0.3 eV of it. Of a site's hops that end with the same sort of bonds among anions, only the lowest counts, and none does where a lower way was left unjoined. At 14 sites of seven such defects in two compositions, r²SCAN's search was repeated with about twice the starts and paths. Two, of F and Cl in an O's place, found lower starts and hadn't ended. Of the others' 14 lowest barriers, eight stayed within 0.05 eV, and six fell, by 3 to 23%, so a lower hop is often missed. Converged again in cells four times as large, in r²SCAN at the lower cutoff, 13 barriers moved by 0.06 eV (root mean square; 4% of their mean), and one of them by about 20%. Another, which moves 26 atoms, didn't converge there. At the same structures, 94 r²SCAN barriers, none of them O₂'s, differed in VASP by 0.05 eV (root mean square; 4% of their mean), and the oxide ion's by 9%. Against the RPA at the same structures, 131 barriers of F, Cl, N₂ and the oxide ion differed by 8% in r²SCAN, 4% in HSE06, 5% in DD-PBE0 and 14% in HISS (root mean squares, over their mean of 1.3 eV). These defects' prefactors weren't tested, and nor was the harmonic approximation. We know of no measured barrier or rate that is surely this defect's, so these values are unchecked."], "members": [{"member": "cell 1, site 143", "note": "With electrons at the conduction edge, in some method it may sooner change its charge.", "r²SCAN": 1.24, "HSE06": 1.46, "DD-PBE0": 1.43, "HISS": 1.42, "HSE06, relaxed": 1.46}, {"member": "cell 2, site 76", "note": "With electrons at the conduction edge, in some method it may sooner change its charge.", "r²SCAN": 2.54, "HSE06": 2.96, "DD-PBE0": 2.99, "HISS": 3.11, "HSE06, relaxed": 2.93}, {"member": "cell 4, site 130", "note": "With electrons at the conduction edge, in some method it may sooner change its charge.", "r²SCAN": 1.43, "HSE06": 1.66, "DD-PBE0": 1.62, "HISS": 1.6, "HSE06, relaxed": 1.65}, {"member": "cell 6, site 101", "note": "With electrons at the conduction edge, in some method it may sooner change its charge.", "r²SCAN": 0.17, "HSE06": 0.25, "DD-PBE0": 0.23, "HISS": 0.2}, {"member": "cell 8, site 122", "note": "With electrons at the conduction edge, in some method it may sooner change its charge.", "r²SCAN": 1.77, "HSE06": 2.04, "DD-PBE0": 2.07, "HISS": 2.19, "HSE06, relaxed": 2.02}], "agreement": {"margin": 0.05, "all methods": {"on_each_member's_sign": {"agree": 5, "disagree": 0}, "on_each_pair's_order": {"agree": 10, "disagree": 0}}, "HSE06 against r²SCAN": {"on_each_member's_sign": {"agree": 5, "disagree": 0}, "on_each_pair's_order": {"agree": 10, "disagree": 0}, "mean_difference": 0.244, "mean_absolute_difference_as_percent_of_the_mean_size": 17.1, "mean_absolute_difference_in_changes_between_members_as_percent_of_their_mean_size": 13.9}, "DD-PBE0 against r²SCAN": {"on_each_member's_sign": {"agree": 5, "disagree": 0}, "on_each_pair's_order": {"agree": 10, "disagree": 0}, "mean_difference": 0.238, "mean_absolute_difference_as_percent_of_the_mean_size": 16.6, "mean_absolute_difference_in_changes_between_members_as_percent_of_their_mean_size": 16.9}, "HISS against r²SCAN": {"on_each_member's_sign": {"agree": 5, "disagree": 0}, "on_each_pair's_order": {"agree": 10, "disagree": 0}, "mean_difference": 0.274, "mean_absolute_difference_as_percent_of_the_mean_size": 19.2, "mean_absolute_difference_in_changes_between_members_as_percent_of_their_mean_size": 25.2}, "HSE06, relaxed against r²SCAN": {"on_each_member's_sign": {"agree": 4, "disagree": 0}, "on_each_pair's_order": {"agree": 6, "disagree": 0}, "mean_difference": 0.27, "mean_absolute_difference_as_percent_of_the_mean_size": 15.5, "mean_absolute_difference_in_changes_between_members_as_percent_of_their_mean_size": 12.7}}}, {"quantity": "the level (0/−2) from the conduction edge, in eV", "methods_and_checks": ["Plane-wave PAW DFT in our DFT code, in periodic amorphous cells of about 72 metal atoms that a learned potential quenched and r²SCAN relaxed. r²SCAN found the structures, and the hybrids are single points there. DD-PBE0 has 1/ε∞ of exact exchange, and HISS is a double range-separated hybrid. Each site is an O that was chosen beside its cell's widest void. \"HSE06, relaxed\" is no single point, but has each structure converged again in HSE06. At each charge DFT relaxed starting structures about the site. Where a first round of those gave a form of the wanted sort, with an even number of electrons, a learned potential proposed more. The lowest form of that sort was taken, which needn't be the lowest in the cell. Where hops were searched, it then settled, step by step, into any lower minimum that it reaches with its charge kept, either over less than 0.2 eV or, if that minimum is no hop away, by a way no higher than its lowest hop. The film wasn't annealed about it. The two added O stay bonded: as a molecule at 0, a superoxide at −1 and a peroxide at −2. Unlike other even forms, the molecule was relaxed with spin, as a triplet, and has to keep at least 1.4 of its spin of 2 on its own atoms. Two separate added O may lie lower, and so may the charge −4, as two oxide ions. The first starts lay within about 3.5 Å of the chosen O, and were followed wherever they relaxed to. No dispersion correction was added, which would lower a molecule's energy in the film. Its turning and rattling are treated as harmonic vibrations, which is crude in a wide void. A formation energy has the Fermi level at the same method's conduction edge, counts O from ½O₂ at rest, and has Kumagai and Oba's correction for a charge's images. A level (q/q′) is the Fermi level at which those charges' lowest forms tie. Unless they say otherwise, levels are counted from the same method's conduction edge in the perfect cell, with its atoms at rest, so a positive one is in the band. The valence edge is that cell's highest filled level, and a level under it means that the holes would rather be in the band. Two charges' forms may lie at different places, and what is calculated from both then includes the energy of that move. A site that has no such form, as one that traps nothing, has no value. At 30 sites of ten such defects in three compositions, r²SCAN's search was repeated with up to twice the starts and other random shakes. Of their 55 forms, 51 kept their energy within 0.05 eV. The other four differed by 0.3 to 0.5 eV (20 to 35% of r²SCAN's mean gap), two each way, so a search can miss a lower form. In cells four times as large, relaxed again in r²SCAN at the lower cutoff and with no new search, 55 formation energies moved by 0.13 eV, and 39 levels by 0.12 (root mean squares; both about 9% of that gap). Those of charged added O, of two holes and of two trapped electrons moved by up to 0.5. At the same structures, 16 r²SCAN levels differed in VASP by 0.04 eV, and 47 formation energies by 0.08 (root mean squares; 3 and 6% of that gap). From each method's conduction edge, 27 two-electron levels of added O, and of N, F or Cl in an O's place, lay on average 0.60 eV higher in r²SCAN than in the RPA with G₀W₀'s edge, and 0.42 higher in HSE06 (20 and 14% of G₀W₀'s gap). DD-PBE0's and HISS's differed from the RPA's by 2 and 4% of it (root mean squares). No energy or level of this defect in an amorphous film was compared with a measurement, so those and their trends with composition are unchecked. We found no sound measured energy of a peroxide of In, Ga or Zn. In crystals, the enthalpies of making Li₂O₂, SrO₂ and BaO₂ from their metals' oxides and O₂ were compared with measured ones, at 298 K and with r²SCAN's harmonic modes. HSE06's were too high by 0.29 eV for each added O (a root mean square; 49% of their size), which misses our bar of 0.2 eV, DD-PBE0's by 49%, HISS's by 41% and r²SCAN's by 27%. HSE06's changes between metals were off by 17% of the measured changes, within our bar of 50%. HSE06's gap of amorphous InGaZnO₄ is 21% under measured ones, and DD-PBE0's and HISS's are 8 to 9% over."], "members": [{"member": "cell 1, site 143", "note": "Its charges' forms lie 6.6 Å apart.", "r²SCAN": -0.53, "HSE06": -0.67, "DD-PBE0": -1.18, "HISS": -1.12, "HSE06, relaxed": -0.71}, {"member": "cell 2, site 76", "r²SCAN": -0.1, "HSE06": -0.34, "DD-PBE0": -0.85, "HISS": -0.77, "HSE06, relaxed": -0.39}, {"member": "cell 3, site 123", "note": "Its charges' forms lie 4.9 Å apart.", "r²SCAN": -0.21, "HSE06": -0.3, "DD-PBE0": -0.79, "HISS": -0.64, "HSE06, relaxed": -0.34}, {"member": "cell 4, site 130", "r²SCAN": -0.29, "HSE06": -0.41, "DD-PBE0": -0.86, "HISS": -0.67, "HSE06, relaxed": -0.45}, {"member": "cell 5, site 79", "r²SCAN": -0.19, "HSE06": -0.37, "DD-PBE0": -0.87, "HISS": -0.72, "HSE06, relaxed": -0.4}, {"member": "cell 6, site 101", "note": "Its charges' forms lie 4.8 Å apart.", "r²SCAN": -0.13, "HSE06": -0.21, "DD-PBE0": -0.75, "HISS": -0.67}, {"member": "cell 7, site 167", "note": "Its charges' forms lie 3.4 Å apart. One of its forms is shallow in r²SCAN.", "r²SCAN": -0.02, "HSE06": -0.16, "DD-PBE0": -0.72, "HISS": -0.68, "HSE06, relaxed": -0.21}, {"member": "cell 8, site 122", "note": "Its charges' forms lie 5.3 Å apart.", "r²SCAN": 0.02, "HSE06": -0.1, "DD-PBE0": -0.61, "HISS": -0.47, "HSE06, relaxed": -0.14}], "agreement": {"margin": 0.05, "all methods": {"on_each_member's_sign": {"agree": 6, "disagree": 0, "too_close_to_tell": 2}, "on_each_pair's_order": {"agree": 13, "disagree": 2, "too_close_to_tell": 13}}, "HSE06 against r²SCAN": {"on_each_member's_sign": {"agree": 6, "disagree": 0, "too_close_to_tell": 2}, "on_each_pair's_order": {"agree": 21, "disagree": 0, "too_close_to_tell": 7}, "mean_difference": -0.139, "mean_absolute_difference_as_percent_of_the_mean_size": 74.5, "mean_absolute_difference_in_changes_between_members_as_percent_of_their_mean_size": 29.5}, "DD-PBE0 against r²SCAN": {"on_each_member's_sign": {"agree": 6, "disagree": 0, "too_close_to_tell": 2}, "on_each_pair's_order": {"agree": 19, "disagree": 1, "too_close_to_tell": 8}, "mean_difference": -0.647, "mean_absolute_difference_as_percent_of_the_mean_size": 347.7, "mean_absolute_difference_in_changes_between_members_as_percent_of_their_mean_size": 36.9}, "HISS against r²SCAN": {"on_each_member's_sign": {"agree": 6, "disagree": 0, "too_close_to_tell": 2}, "on_each_pair's_order": {"agree": 13, "disagree": 2, "too_close_to_tell": 13}, "mean_difference": -0.536, "mean_absolute_difference_as_percent_of_the_mean_size": 287.9, "mean_absolute_difference_in_changes_between_members_as_percent_of_their_mean_size": 62.4}, "HSE06, relaxed against r²SCAN": {"on_each_member's_sign": {"agree": 5, "disagree": 0, "too_close_to_tell": 2}, "on_each_pair's_order": {"agree": 16, "disagree": 0, "too_close_to_tell": 5}, "mean_difference": -0.189, "mean_absolute_difference_as_percent_of_the_mean_size": 97.1, "mean_absolute_difference_in_changes_between_members_as_percent_of_their_mean_size": 26.5}}}, {"quantity": "the level (0/−1) from the conduction edge, in eV", "methods_and_checks": ["Plane-wave PAW DFT in our DFT code, in periodic amorphous cells of about 72 metal atoms that a learned potential quenched and r²SCAN relaxed. r²SCAN found the structures, and the hybrids are single points there. DD-PBE0 has 1/ε∞ of exact exchange, and HISS is a double range-separated hybrid. Each site is an O that was chosen beside its cell's widest void. \"HSE06, relaxed\" is no single point, but has each structure converged again in HSE06. At each charge DFT relaxed starting structures about the site. Where a first round of those gave a form of the wanted sort, with an even number of electrons, a learned potential proposed more. The lowest form of that sort was taken, which needn't be the lowest in the cell. Where hops were searched, it then settled, step by step, into any lower minimum that it reaches with its charge kept, either over less than 0.2 eV or, if that minimum is no hop away, by a way no higher than its lowest hop. The film wasn't annealed about it. The two added O stay bonded: as a molecule at 0, a superoxide at −1 and a peroxide at −2. Unlike other even forms, the molecule was relaxed with spin, as a triplet, and has to keep at least 1.4 of its spin of 2 on its own atoms. Two separate added O may lie lower, and so may the charge −4, as two oxide ions. The first starts lay within about 3.5 Å of the chosen O, and were followed wherever they relaxed to. No dispersion correction was added, which would lower a molecule's energy in the film. Its turning and rattling are treated as harmonic vibrations, which is crude in a wide void. A formation energy has the Fermi level at the same method's conduction edge, counts O from ½O₂ at rest, and has Kumagai and Oba's correction for a charge's images. A level (q/q′) is the Fermi level at which those charges' lowest forms tie. Unless they say otherwise, levels are counted from the same method's conduction edge in the perfect cell, with its atoms at rest, so a positive one is in the band. The valence edge is that cell's highest filled level, and a level under it means that the holes would rather be in the band. Two charges' forms may lie at different places, and what is calculated from both then includes the energy of that move. A site that has no such form, as one that traps nothing, has no value. At 30 sites of ten such defects in three compositions, r²SCAN's search was repeated with up to twice the starts and other random shakes. Of their 55 forms, 51 kept their energy within 0.05 eV. The other four differed by 0.3 to 0.5 eV (20 to 35% of r²SCAN's mean gap), two each way, so a search can miss a lower form. In cells four times as large, relaxed again in r²SCAN at the lower cutoff and with no new search, 55 formation energies moved by 0.13 eV, and 39 levels by 0.12 (root mean squares; both about 9% of that gap). Those of charged added O, of two holes and of two trapped electrons moved by up to 0.5. At the same structures, 16 r²SCAN levels differed in VASP by 0.04 eV, and 47 formation energies by 0.08 (root mean squares; 3 and 6% of that gap). From each method's conduction edge, 27 two-electron levels of added O, and of N, F or Cl in an O's place, lay on average 0.60 eV higher in r²SCAN than in the RPA with G₀W₀'s edge, and 0.42 higher in HSE06 (20 and 14% of G₀W₀'s gap). DD-PBE0's and HISS's differed from the RPA's by 2 and 4% of it (root mean squares). No energy or level of this defect in an amorphous film was compared with a measurement, so those and their trends with composition are unchecked. We found no sound measured energy of a peroxide of In, Ga or Zn. In crystals, the enthalpies of making Li₂O₂, SrO₂ and BaO₂ from their metals' oxides and O₂ were compared with measured ones, at 298 K and with r²SCAN's harmonic modes. HSE06's were too high by 0.29 eV for each added O (a root mean square; 49% of their size), which misses our bar of 0.2 eV, DD-PBE0's by 49%, HISS's by 41% and r²SCAN's by 27%. HSE06's changes between metals were off by 17% of the measured changes, within our bar of 50%. HSE06's gap of amorphous InGaZnO₄ is 21% under measured ones, and DD-PBE0's and HISS's are 8 to 9% over."], "members": [{"member": "cell 1, site 143", "note": "Its charges' forms lie 6.6 Å apart.", "r²SCAN": -0.32, "HSE06": -0.38, "DD-PBE0": -0.89, "HISS": -0.88}, {"member": "cell 2, site 76", "r²SCAN": -0.15, "HSE06": -0.4, "DD-PBE0": -0.89, "HISS": -0.78, "HSE06, relaxed": -0.46}, {"member": "cell 3, site 123", "note": "Its charges' forms lie 5.0 Å apart.", "r²SCAN": -0.22, "HSE06": -0.25, "DD-PBE0": -0.77, "HISS": -0.68, "HSE06, relaxed": -0.3}, {"member": "cell 4, site 130", "r²SCAN": -0.39, "HSE06": -0.6, "DD-PBE0": -1.05, "HISS": -0.89, "HSE06, relaxed": -0.63}, {"member": "cell 5, site 79", "r²SCAN": -0.28, "HSE06": -0.55, "DD-PBE0": -1.09, "HISS": -1.03, "HSE06, relaxed": -0.6}, {"member": "cell 6, site 101", "note": "Its charges' forms lie 3.4 Å apart.", "r²SCAN": 0.34, "HSE06": 0.27, "DD-PBE0": -0.28, "HISS": -0.23}, {"member": "cell 7, site 167", "note": "Its charges' forms lie 2.9 Å apart.", "r²SCAN": -0.23, "HSE06": -0.3, "DD-PBE0": -0.88, "HISS": -0.89}, {"member": "cell 8, site 122", "note": "Its charges' forms lie 5.5 Å apart.", "r²SCAN": 0.08, "HSE06": -0.01, "DD-PBE0": -0.55, "HISS": -0.47, "HSE06, relaxed": -0.07}], "agreement": {"margin": 0.05, "all methods": {"on_each_member's_sign": {"agree": 6, "disagree": 2}, "on_each_pair's_order": {"agree": 18, "disagree": 3, "too_close_to_tell": 7}}, "HSE06 against r²SCAN": {"on_each_member's_sign": {"agree": 7, "disagree": 0, "too_close_to_tell": 1}, "on_each_pair's_order": {"agree": 21, "disagree": 2, "too_close_to_tell": 5}, "mean_difference": -0.131, "mean_absolute_difference_as_percent_of_the_mean_size": 52.2, "mean_absolute_difference_in_changes_between_members_as_percent_of_their_mean_size": 40.9}, "DD-PBE0 against r²SCAN": {"on_each_member's_sign": {"agree": 6, "disagree": 2}, "on_each_pair's_order": {"agree": 20, "disagree": 1, "too_close_to_tell": 7}, "mean_difference": -0.654, "mean_absolute_difference_as_percent_of_the_mean_size": 260.2, "mean_absolute_difference_in_changes_between_members_as_percent_of_their_mean_size": 37.4}, "HISS against r²SCAN": {"on_each_member's_sign": {"agree": 6, "disagree": 2}, "on_each_pair's_order": {"agree": 20, "disagree": 2, "too_close_to_tell": 6}, "mean_difference": -0.585, "mean_absolute_difference_as_percent_of_the_mean_size": 232.8, "mean_absolute_difference_in_changes_between_members_as_percent_of_their_mean_size": 41.0}, "HSE06, relaxed against r²SCAN": {"on_each_member's_sign": {"agree": 4, "disagree": 1}, "on_each_pair's_order": {"agree": 8, "disagree": 1, "too_close_to_tell": 1}, "mean_difference": -0.22, "mean_absolute_difference_as_percent_of_the_mean_size": 98.2, "mean_absolute_difference_in_changes_between_members_as_percent_of_their_mean_size": 59.8}}}, {"quantity": "the level (−1/−2) from the conduction edge, in eV", "methods_and_checks": ["Plane-wave PAW DFT in our DFT code, in periodic amorphous cells of about 72 metal atoms that a learned potential quenched and r²SCAN relaxed. r²SCAN found the structures, and the hybrids are single points there. DD-PBE0 has 1/ε∞ of exact exchange, and HISS is a double range-separated hybrid. Each site is an O that was chosen beside its cell's widest void. \"HSE06, relaxed\" is no single point, but has each structure converged again in HSE06. At each charge DFT relaxed starting structures about the site. Where a first round of those gave a form of the wanted sort, with an even number of electrons, a learned potential proposed more. The lowest form of that sort was taken, which needn't be the lowest in the cell. Where hops were searched, it then settled, step by step, into any lower minimum that it reaches with its charge kept, either over less than 0.2 eV or, if that minimum is no hop away, by a way no higher than its lowest hop. The film wasn't annealed about it. The two added O stay bonded: as a molecule at 0, a superoxide at −1 and a peroxide at −2. Unlike other even forms, the molecule was relaxed with spin, as a triplet, and has to keep at least 1.4 of its spin of 2 on its own atoms. Two separate added O may lie lower, and so may the charge −4, as two oxide ions. The first starts lay within about 3.5 Å of the chosen O, and were followed wherever they relaxed to. No dispersion correction was added, which would lower a molecule's energy in the film. Its turning and rattling are treated as harmonic vibrations, which is crude in a wide void. A formation energy has the Fermi level at the same method's conduction edge, counts O from ½O₂ at rest, and has Kumagai and Oba's correction for a charge's images. A level (q/q′) is the Fermi level at which those charges' lowest forms tie. Unless they say otherwise, levels are counted from the same method's conduction edge in the perfect cell, with its atoms at rest, so a positive one is in the band. The valence edge is that cell's highest filled level, and a level under it means that the holes would rather be in the band. Two charges' forms may lie at different places, and what is calculated from both then includes the energy of that move. A site that has no such form, as one that traps nothing, has no value. At 30 sites of ten such defects in three compositions, r²SCAN's search was repeated with up to twice the starts and other random shakes. Of their 55 forms, 51 kept their energy within 0.05 eV. The other four differed by 0.3 to 0.5 eV (20 to 35% of r²SCAN's mean gap), two each way, so a search can miss a lower form. In cells four times as large, relaxed again in r²SCAN at the lower cutoff and with no new search, 55 formation energies moved by 0.13 eV, and 39 levels by 0.12 (root mean squares; both about 9% of that gap). Those of charged added O, of two holes and of two trapped electrons moved by up to 0.5. At the same structures, 16 r²SCAN levels differed in VASP by 0.04 eV, and 47 formation energies by 0.08 (root mean squares; 3 and 6% of that gap). From each method's conduction edge, 27 two-electron levels of added O, and of N, F or Cl in an O's place, lay on average 0.60 eV higher in r²SCAN than in the RPA with G₀W₀'s edge, and 0.42 higher in HSE06 (20 and 14% of G₀W₀'s gap). DD-PBE0's and HISS's differed from the RPA's by 2 and 4% of it (root mean squares). No energy or level of this defect in an amorphous film was compared with a measurement, so those and their trends with composition are unchecked. We found no sound measured energy of a peroxide of In, Ga or Zn. In crystals, the enthalpies of making Li₂O₂, SrO₂ and BaO₂ from their metals' oxides and O₂ were compared with measured ones, at 298 K and with r²SCAN's harmonic modes. HSE06's were too high by 0.29 eV for each added O (a root mean square; 49% of their size), which misses our bar of 0.2 eV, DD-PBE0's by 49%, HISS's by 41% and r²SCAN's by 27%. HSE06's changes between metals were off by 17% of the measured changes, within our bar of 50%. HSE06's gap of amorphous InGaZnO₄ is 21% under measured ones, and DD-PBE0's and HISS's are 8 to 9% over."], "members": [{"member": "cell 1, site 143", "r²SCAN": -0.74, "HSE06": -0.95, "DD-PBE0": -1.47, "HISS": -1.36}, {"member": "cell 2, site 76", "r²SCAN": -0.05, "HSE06": -0.27, "DD-PBE0": -0.8, "HISS": -0.76, "HSE06, relaxed": -0.31}, {"member": "cell 3, site 123", "r²SCAN": -0.2, "HSE06": -0.35, "DD-PBE0": -0.82, "HISS": -0.61, "HSE06, relaxed": -0.39}, {"member": "cell 4, site 130", "r²SCAN": -0.19, "HSE06": -0.23, "DD-PBE0": -0.67, "HISS": -0.46, "HSE06, relaxed": -0.27}, {"member": "cell 5, site 79", "r²SCAN": -0.1, "HSE06": -0.2, "DD-PBE0": -0.65, "HISS": -0.41, "HSE06, relaxed": -0.2}, {"member": "cell 6, site 101", "r²SCAN": -0.61, "HSE06": -0.68, "DD-PBE0": -1.22, "HISS": -1.1, "HSE06, relaxed": -0.73}, {"member": "cell 7, site 167", "note": "One of its forms is shallow in r²SCAN.", "r²SCAN": 0.18, "HSE06": -0.02, "DD-PBE0": -0.55, "HISS": -0.46}, {"member": "cell 8, site 122", "r²SCAN": -0.04, "HSE06": -0.18, "DD-PBE0": -0.67, "HISS": -0.48, "HSE06, relaxed": -0.21}], "agreement": {"margin": 0.05, "all methods": {"on_each_member's_sign": {"agree": 5, "disagree": 1, "too_close_to_tell": 2}, "on_each_pair's_order": {"agree": 17, "disagree": 3, "too_close_to_tell": 8}}, "HSE06 against r²SCAN": {"on_each_member's_sign": {"agree": 5, "disagree": 0, "too_close_to_tell": 3}, "on_each_pair's_order": {"agree": 21, "disagree": 0, "too_close_to_tell": 7}, "mean_difference": -0.141, "mean_absolute_difference_as_percent_of_the_mean_size": 53.6, "mean_absolute_difference_in_changes_between_members_as_percent_of_their_mean_size": 23.1}, "DD-PBE0 against r²SCAN": {"on_each_member's_sign": {"agree": 5, "disagree": 1, "too_close_to_tell": 2}, "on_each_pair's_order": {"agree": 20, "disagree": 1, "too_close_to_tell": 7}, "mean_difference": -0.637, "mean_absolute_difference_as_percent_of_the_mean_size": 241.7, "mean_absolute_difference_in_changes_between_members_as_percent_of_their_mean_size": 32.1}, "HISS against r²SCAN": {"on_each_member's_sign": {"agree": 5, "disagree": 1, "too_close_to_tell": 2}, "on_each_pair's_order": {"agree": 17, "disagree": 3, "too_close_to_tell": 8}, "mean_difference": -0.486, "mean_absolute_difference_as_percent_of_the_mean_size": 184.4, "mean_absolute_difference_in_changes_between_members_as_percent_of_their_mean_size": 55.0}, "HSE06, relaxed against r²SCAN": {"on_each_member's_sign": {"agree": 4, "disagree": 0, "too_close_to_tell": 2}, "on_each_pair's_order": {"agree": 10, "disagree": 0, "too_close_to_tell": 5}, "mean_difference": -0.153, "mean_absolute_difference_as_percent_of_the_mean_size": 77.3, "mean_absolute_difference_in_changes_between_members_as_percent_of_their_mean_size": 36.0}}}, {"quantity": "the correlation energy U, which is the second electron's level less the first's, in eV", "methods_and_checks": ["Plane-wave PAW DFT in our DFT code, in periodic amorphous cells of about 72 metal atoms that a learned potential quenched and r²SCAN relaxed. r²SCAN found the structures, and the hybrids are single points there. DD-PBE0 has 1/ε∞ of exact exchange, and HISS is a double range-separated hybrid. Each site is an O that was chosen beside its cell's widest void. \"HSE06, relaxed\" is no single point, but has each structure converged again in HSE06. At each charge DFT relaxed starting structures about the site. Where a first round of those gave a form of the wanted sort, with an even number of electrons, a learned potential proposed more. The lowest form of that sort was taken, which needn't be the lowest in the cell. Where hops were searched, it then settled, step by step, into any lower minimum that it reaches with its charge kept, either over less than 0.2 eV or, if that minimum is no hop away, by a way no higher than its lowest hop. The film wasn't annealed about it. The two added O stay bonded: as a molecule at 0, a superoxide at −1 and a peroxide at −2. Unlike other even forms, the molecule was relaxed with spin, as a triplet, and has to keep at least 1.4 of its spin of 2 on its own atoms. Two separate added O may lie lower, and so may the charge −4, as two oxide ions. The first starts lay within about 3.5 Å of the chosen O, and were followed wherever they relaxed to. No dispersion correction was added, which would lower a molecule's energy in the film. Its turning and rattling are treated as harmonic vibrations, which is crude in a wide void. A formation energy has the Fermi level at the same method's conduction edge, counts O from ½O₂ at rest, and has Kumagai and Oba's correction for a charge's images. A level (q/q′) is the Fermi level at which those charges' lowest forms tie. Unless they say otherwise, levels are counted from the same method's conduction edge in the perfect cell, with its atoms at rest, so a positive one is in the band. The valence edge is that cell's highest filled level, and a level under it means that the holes would rather be in the band. Two charges' forms may lie at different places, and what is calculated from both then includes the energy of that move. A site that has no such form, as one that traps nothing, has no value. At 30 sites of ten such defects in three compositions, r²SCAN's search was repeated with up to twice the starts and other random shakes. Of their 55 forms, 51 kept their energy within 0.05 eV. The other four differed by 0.3 to 0.5 eV (20 to 35% of r²SCAN's mean gap), two each way, so a search can miss a lower form. In cells four times as large, relaxed again in r²SCAN at the lower cutoff and with no new search, 55 formation energies moved by 0.13 eV, and 39 levels by 0.12 (root mean squares; both about 9% of that gap). Those of charged added O, of two holes and of two trapped electrons moved by up to 0.5. At the same structures, 16 r²SCAN levels differed in VASP by 0.04 eV, and 47 formation energies by 0.08 (root mean squares; 3 and 6% of that gap). From each method's conduction edge, 27 two-electron levels of added O, and of N, F or Cl in an O's place, lay on average 0.60 eV higher in r²SCAN than in the RPA with G₀W₀'s edge, and 0.42 higher in HSE06 (20 and 14% of G₀W₀'s gap). DD-PBE0's and HISS's differed from the RPA's by 2 and 4% of it (root mean squares). No energy or level of this defect in an amorphous film was compared with a measurement, so those and their trends with composition are unchecked. We found no sound measured energy of a peroxide of In, Ga or Zn. In crystals, the enthalpies of making Li₂O₂, SrO₂ and BaO₂ from their metals' oxides and O₂ were compared with measured ones, at 298 K and with r²SCAN's harmonic modes. HSE06's were too high by 0.29 eV for each added O (a root mean square; 49% of their size), which misses our bar of 0.2 eV, DD-PBE0's by 49%, HISS's by 41% and r²SCAN's by 27%. HSE06's changes between metals were off by 17% of the measured changes, within our bar of 50%. HSE06's gap of amorphous InGaZnO₄ is 21% under measured ones, and DD-PBE0's and HISS's are 8 to 9% over."], "members": [{"member": "cell 1, site 143", "note": "Its charges' forms lie up to 6.6 Å apart.", "r²SCAN": -0.42, "HSE06": -0.57, "DD-PBE0": -0.58, "HISS": -0.48}, {"member": "cell 2, site 76", "r²SCAN": 0.1, "HSE06": 0.14, "DD-PBE0": 0.08, "HISS": 0.02, "HSE06, relaxed": 0.15}, {"member": "cell 3, site 123", "note": "Its charges' forms lie up to 5.0 Å apart.", "r²SCAN": 0.02, "HSE06": -0.1, "DD-PBE0": -0.05, "HISS": 0.07, "HSE06, relaxed": -0.1}, {"member": "cell 4, site 130", "r²SCAN": 0.21, "HSE06": 0.36, "DD-PBE0": 0.38, "HISS": 0.43, "HSE06, relaxed": 0.36}, {"member": "cell 5, site 79", "r²SCAN": 0.19, "HSE06": 0.36, "DD-PBE0": 0.44, "HISS": 0.62, "HSE06, relaxed": 0.39}, {"member": "cell 6, site 101", "note": "Its charges' forms lie up to 4.8 Å apart.", "r²SCAN": -0.95, "HSE06": -0.95, "DD-PBE0": -0.93, "HISS": -0.87}, {"member": "cell 7, site 167", "note": "Its charges' forms lie up to 3.4 Å apart. One of its forms is shallow in r²SCAN.", "r²SCAN": 0.4, "HSE06": 0.28, "DD-PBE0": 0.33, "HISS": 0.42}, {"member": "cell 8, site 122", "note": "Its charges' forms lie up to 5.5 Å apart.", "r²SCAN": -0.12, "HSE06": -0.17, "DD-PBE0": -0.12, "HISS": -0.01, "HSE06, relaxed": -0.14}], "agreement": {"margin": 0.05, "all methods": {"on_each_member's_sign": {"agree": 5, "disagree": 1, "too_close_to_tell": 2}, "on_each_pair's_order": {"agree": 22, "disagree": 2, "too_close_to_tell": 4}}, "HSE06 against r²SCAN": {"on_each_member's_sign": {"agree": 7, "disagree": 0, "too_close_to_tell": 1}, "on_each_pair's_order": {"agree": 25, "disagree": 2, "too_close_to_tell": 1}, "mean_difference": -0.01, "mean_absolute_difference_as_percent_of_the_mean_size": 33.2, "mean_absolute_difference_in_changes_between_members_as_percent_of_their_mean_size": 30.3}, "DD-PBE0 against r²SCAN": {"on_each_member's_sign": {"agree": 7, "disagree": 0, "too_close_to_tell": 1}, "on_each_pair's_order": {"agree": 25, "disagree": 1, "too_close_to_tell": 2}, "mean_difference": 0.015, "mean_absolute_difference_as_percent_of_the_mean_size": 31.5, "mean_absolute_difference_in_changes_between_members_as_percent_of_their_mean_size": 32.0}, "HISS against r²SCAN": {"on_each_member's_sign": {"agree": 5, "disagree": 0, "too_close_to_tell": 3}, "on_each_pair's_order": {"agree": 23, "disagree": 1, "too_close_to_tell": 4}, "mean_difference": 0.0962, "mean_absolute_difference_as_percent_of_the_mean_size": 43.6, "mean_absolute_difference_in_changes_between_members_as_percent_of_their_mean_size": 38.7}, "HSE06, relaxed against r²SCAN": {"on_each_member's_sign": {"agree": 4, "disagree": 0, "too_close_to_tell": 1}, "on_each_pair's_order": {"agree": 8, "disagree": 0, "too_close_to_tell": 2}, "mean_difference": 0.052, "mean_absolute_difference_as_percent_of_the_mean_size": 84.4, "mean_absolute_difference_in_changes_between_members_as_percent_of_their_mean_size": 97.6}}}, {"quantity": "the formation energy at charge 0, in eV", "methods_and_checks": ["Plane-wave PAW DFT in our DFT code, in periodic amorphous cells of about 72 metal atoms that a learned potential quenched and r²SCAN relaxed. r²SCAN found the structures, and the hybrids are single points there. DD-PBE0 has 1/ε∞ of exact exchange, and HISS is a double range-separated hybrid. Each site is an O that was chosen beside its cell's widest void. \"HSE06, relaxed\" is no single point, but has each structure converged again in HSE06. At each charge DFT relaxed starting structures about the site. Where a first round of those gave a form of the wanted sort, with an even number of electrons, a learned potential proposed more. The lowest form of that sort was taken, which needn't be the lowest in the cell. Where hops were searched, it then settled, step by step, into any lower minimum that it reaches with its charge kept, either over less than 0.2 eV or, if that minimum is no hop away, by a way no higher than its lowest hop. The film wasn't annealed about it. The two added O stay bonded: as a molecule at 0, a superoxide at −1 and a peroxide at −2. Unlike other even forms, the molecule was relaxed with spin, as a triplet, and has to keep at least 1.4 of its spin of 2 on its own atoms. Two separate added O may lie lower, and so may the charge −4, as two oxide ions. The first starts lay within about 3.5 Å of the chosen O, and were followed wherever they relaxed to. No dispersion correction was added, which would lower a molecule's energy in the film. Its turning and rattling are treated as harmonic vibrations, which is crude in a wide void. A formation energy has the Fermi level at the same method's conduction edge, counts O from ½O₂ at rest, and has Kumagai and Oba's correction for a charge's images. A level (q/q′) is the Fermi level at which those charges' lowest forms tie. Unless they say otherwise, levels are counted from the same method's conduction edge in the perfect cell, with its atoms at rest, so a positive one is in the band. The valence edge is that cell's highest filled level, and a level under it means that the holes would rather be in the band. Two charges' forms may lie at different places, and what is calculated from both then includes the energy of that move. A site that has no such form, as one that traps nothing, has no value. At 30 sites of ten such defects in three compositions, r²SCAN's search was repeated with up to twice the starts and other random shakes. Of their 55 forms, 51 kept their energy within 0.05 eV. The other four differed by 0.3 to 0.5 eV (20 to 35% of r²SCAN's mean gap), two each way, so a search can miss a lower form. In cells four times as large, relaxed again in r²SCAN at the lower cutoff and with no new search, 55 formation energies moved by 0.13 eV, and 39 levels by 0.12 (root mean squares; both about 9% of that gap). Those of charged added O, of two holes and of two trapped electrons moved by up to 0.5. At the same structures, 16 r²SCAN levels differed in VASP by 0.04 eV, and 47 formation energies by 0.08 (root mean squares; 3 and 6% of that gap). From each method's conduction edge, 27 two-electron levels of added O, and of N, F or Cl in an O's place, lay on average 0.60 eV higher in r²SCAN than in the RPA with G₀W₀'s edge, and 0.42 higher in HSE06 (20 and 14% of G₀W₀'s gap). DD-PBE0's and HISS's differed from the RPA's by 2 and 4% of it (root mean squares). No energy or level of this defect in an amorphous film was compared with a measurement, so those and their trends with composition are unchecked. We found no sound measured energy of a peroxide of In, Ga or Zn. In crystals, the enthalpies of making Li₂O₂, SrO₂ and BaO₂ from their metals' oxides and O₂ were compared with measured ones, at 298 K and with r²SCAN's harmonic modes. HSE06's were too high by 0.29 eV for each added O (a root mean square; 49% of their size), which misses our bar of 0.2 eV, DD-PBE0's by 49%, HISS's by 41% and r²SCAN's by 27%. HSE06's changes between metals were off by 17% of the measured changes, within our bar of 50%. HSE06's gap of amorphous InGaZnO₄ is 21% under measured ones, and DD-PBE0's and HISS's are 8 to 9% over."], "members": [{"member": "cell 1, site 143", "r²SCAN": -0.16, "HSE06": 0.06, "DD-PBE0": 0.06, "HISS": 0.04, "HSE06, relaxed": 0.05}, {"member": "cell 2, site 76", "r²SCAN": -0.11, "HSE06": 0.18, "DD-PBE0": 0.16, "HISS": 0.11, "HSE06, relaxed": 0.17}, {"member": "cell 3, site 123", "r²SCAN": -0.16, "HSE06": 0.03, "DD-PBE0": 0.03, "HISS": 0.01, "HSE06, relaxed": 0.02}, {"member": "cell 4, site 130", "r²SCAN": -0.2, "HSE06": 0.05, "DD-PBE0": 0.05, "HISS": 0.03, "HSE06, relaxed": 0.05}, {"member": "cell 5, site 79", "r²SCAN": -0.16, "HSE06": 0.2, "DD-PBE0": 0.19, "HISS": 0.16, "HSE06, relaxed": 0.18}, {"member": "cell 6, site 101", "r²SCAN": -0.17, "HSE06": 0.02, "DD-PBE0": 0.02, "HISS": 0.01}, {"member": "cell 7, site 167", "r²SCAN": -0.14, "HSE06": -0.02, "DD-PBE0": -0.02, "HISS": -0.03, "HSE06, relaxed": -0.02}, {"member": "cell 8, site 122", "r²SCAN": 0.0, "HSE06": 0.31, "DD-PBE0": 0.29, "HISS": 0.25, "HSE06, relaxed": 0.31}], "agreement": {"margin": 0.05, "all methods": {"on_each_member's_sign": {"agree": 0, "disagree": 3, "too_close_to_tell": 5}, "on_each_pair's_order": {"agree": 9, "disagree": 1, "too_close_to_tell": 18}}, "HSE06 against r²SCAN": {"on_each_member's_sign": {"agree": 0, "disagree": 3, "too_close_to_tell": 5}, "on_each_pair's_order": {"agree": 9, "disagree": 1, "too_close_to_tell": 18}, "mean_difference": 0.241, "mean_absolute_difference_as_percent_of_the_mean_size": 175.5, "mean_absolute_difference_in_changes_between_members_as_percent_of_their_mean_size": 148.3}, "DD-PBE0 against r²SCAN": {"on_each_member's_sign": {"agree": 0, "disagree": 3, "too_close_to_tell": 5}, "on_each_pair's_order": {"agree": 9, "disagree": 1, "too_close_to_tell": 18}, "mean_difference": 0.235, "mean_absolute_difference_as_percent_of_the_mean_size": 170.9, "mean_absolute_difference_in_changes_between_members_as_percent_of_their_mean_size": 135.2}, "HISS against r²SCAN": {"on_each_member's_sign": {"agree": 0, "disagree": 2, "too_close_to_tell": 6}, "on_each_pair's_order": {"agree": 9, "disagree": 1, "too_close_to_tell": 18}, "mean_difference": 0.21, "mean_absolute_difference_as_percent_of_the_mean_size": 152.7, "mean_absolute_difference_in_changes_between_members_as_percent_of_their_mean_size": 115.9}, "HSE06, relaxed against r²SCAN": {"on_each_member's_sign": {"agree": 0, "disagree": 2, "too_close_to_tell": 5}, "on_each_pair's_order": {"agree": 7, "disagree": 1, "too_close_to_tell": 13}, "mean_difference": 0.241, "mean_absolute_difference_as_percent_of_the_mean_size": 181.7, "mean_absolute_difference_in_changes_between_members_as_percent_of_their_mean_size": 137.5}}}, {"quantity": "the formation energy at charge −1, in eV", "methods_and_checks": ["Plane-wave PAW DFT in our DFT code, in periodic amorphous cells of about 72 metal atoms that a learned potential quenched and r²SCAN relaxed. r²SCAN found the structures, and the hybrids are single points there. DD-PBE0 has 1/ε∞ of exact exchange, and HISS is a double range-separated hybrid. Each site is an O that was chosen beside its cell's widest void. \"HSE06, relaxed\" is no single point, but has each structure converged again in HSE06. At each charge DFT relaxed starting structures about the site. Where a first round of those gave a form of the wanted sort, with an even number of electrons, a learned potential proposed more. The lowest form of that sort was taken, which needn't be the lowest in the cell. Where hops were searched, it then settled, step by step, into any lower minimum that it reaches with its charge kept, either over less than 0.2 eV or, if that minimum is no hop away, by a way no higher than its lowest hop. The film wasn't annealed about it. The two added O stay bonded: as a molecule at 0, a superoxide at −1 and a peroxide at −2. Unlike other even forms, the molecule was relaxed with spin, as a triplet, and has to keep at least 1.4 of its spin of 2 on its own atoms. Two separate added O may lie lower, and so may the charge −4, as two oxide ions. The first starts lay within about 3.5 Å of the chosen O, and were followed wherever they relaxed to. No dispersion correction was added, which would lower a molecule's energy in the film. Its turning and rattling are treated as harmonic vibrations, which is crude in a wide void. A formation energy has the Fermi level at the same method's conduction edge, counts O from ½O₂ at rest, and has Kumagai and Oba's correction for a charge's images. A level (q/q′) is the Fermi level at which those charges' lowest forms tie. Unless they say otherwise, levels are counted from the same method's conduction edge in the perfect cell, with its atoms at rest, so a positive one is in the band. The valence edge is that cell's highest filled level, and a level under it means that the holes would rather be in the band. Two charges' forms may lie at different places, and what is calculated from both then includes the energy of that move. A site that has no such form, as one that traps nothing, has no value. At 30 sites of ten such defects in three compositions, r²SCAN's search was repeated with up to twice the starts and other random shakes. Of their 55 forms, 51 kept their energy within 0.05 eV. The other four differed by 0.3 to 0.5 eV (20 to 35% of r²SCAN's mean gap), two each way, so a search can miss a lower form. In cells four times as large, relaxed again in r²SCAN at the lower cutoff and with no new search, 55 formation energies moved by 0.13 eV, and 39 levels by 0.12 (root mean squares; both about 9% of that gap). Those of charged added O, of two holes and of two trapped electrons moved by up to 0.5. At the same structures, 16 r²SCAN levels differed in VASP by 0.04 eV, and 47 formation energies by 0.08 (root mean squares; 3 and 6% of that gap). From each method's conduction edge, 27 two-electron levels of added O, and of N, F or Cl in an O's place, lay on average 0.60 eV higher in r²SCAN than in the RPA with G₀W₀'s edge, and 0.42 higher in HSE06 (20 and 14% of G₀W₀'s gap). DD-PBE0's and HISS's differed from the RPA's by 2 and 4% of it (root mean squares). No energy or level of this defect in an amorphous film was compared with a measurement, so those and their trends with composition are unchecked. We found no sound measured energy of a peroxide of In, Ga or Zn. In crystals, the enthalpies of making Li₂O₂, SrO₂ and BaO₂ from their metals' oxides and O₂ were compared with measured ones, at 298 K and with r²SCAN's harmonic modes. HSE06's were too high by 0.29 eV for each added O (a root mean square; 49% of their size), which misses our bar of 0.2 eV, DD-PBE0's by 49%, HISS's by 41% and r²SCAN's by 27%. HSE06's changes between metals were off by 17% of the measured changes, within our bar of 50%. HSE06's gap of amorphous InGaZnO₄ is 21% under measured ones, and DD-PBE0's and HISS's are 8 to 9% over."], "members": [{"member": "cell 1, site 143", "r²SCAN": -0.48, "HSE06": -0.33, "DD-PBE0": -0.84, "HISS": -0.84}, {"member": "cell 2, site 76", "r²SCAN": -0.26, "HSE06": -0.23, "DD-PBE0": -0.73, "HISS": -0.67, "HSE06, relaxed": -0.29}, {"member": "cell 3, site 123", "r²SCAN": -0.38, "HSE06": -0.22, "DD-PBE0": -0.74, "HISS": -0.66, "HSE06, relaxed": -0.28}, {"member": "cell 4, site 130", "r²SCAN": -0.6, "HSE06": -0.54, "DD-PBE0": -1.0, "HISS": -0.86, "HSE06, relaxed": -0.58}, {"member": "cell 5, site 79", "r²SCAN": -0.45, "HSE06": -0.36, "DD-PBE0": -0.9, "HISS": -0.87, "HSE06, relaxed": -0.42}, {"member": "cell 6, site 101", "r²SCAN": 0.17, "HSE06": 0.29, "DD-PBE0": -0.26, "HISS": -0.22, "HSE06, relaxed": 0.23}, {"member": "cell 7, site 167", "r²SCAN": -0.37, "HSE06": -0.32, "DD-PBE0": -0.9, "HISS": -0.92}, {"member": "cell 8, site 122", "r²SCAN": 0.09, "HSE06": 0.3, "DD-PBE0": -0.26, "HISS": -0.22, "HSE06, relaxed": 0.25}], "agreement": {"margin": 0.05, "all methods": {"on_each_member's_sign": {"agree": 6, "disagree": 2}, "on_each_pair's_order": {"agree": 19, "disagree": 2, "too_close_to_tell": 7}}, "HSE06 against r²SCAN": {"on_each_member's_sign": {"agree": 8, "disagree": 0}, "on_each_pair's_order": {"agree": 22, "disagree": 0, "too_close_to_tell": 6}, "mean_difference": 0.109, "mean_absolute_difference_as_percent_of_the_mean_size": 31.1, "mean_absolute_difference_in_changes_between_members_as_percent_of_their_mean_size": 23.9}, "DD-PBE0 against r²SCAN": {"on_each_member's_sign": {"agree": 6, "disagree": 2}, "on_each_pair's_order": {"agree": 22, "disagree": 1, "too_close_to_tell": 5}, "mean_difference": -0.419, "mean_absolute_difference_as_percent_of_the_mean_size": 119.6, "mean_absolute_difference_in_changes_between_members_as_percent_of_their_mean_size": 23.9}, "HISS against r²SCAN": {"on_each_member's_sign": {"agree": 6, "disagree": 2}, "on_each_pair's_order": {"agree": 19, "disagree": 2, "too_close_to_tell": 7}, "mean_difference": -0.372, "mean_absolute_difference_as_percent_of_the_mean_size": 106.4, "mean_absolute_difference_in_changes_between_members_as_percent_of_their_mean_size": 34.7}, "HSE06, relaxed against r²SCAN": {"on_each_member's_sign": {"agree": 6, "disagree": 0}, "on_each_pair's_order": {"agree": 13, "disagree": 0, "too_close_to_tell": 2}, "mean_difference": 0.0567, "mean_absolute_difference_as_percent_of_the_mean_size": 20.5, "mean_absolute_difference_in_changes_between_members_as_percent_of_their_mean_size": 21.8}}}, {"quantity": "the formation energy at charge −2, in eV", "methods_and_checks": ["Plane-wave PAW DFT in our DFT code, in periodic amorphous cells of about 72 metal atoms that a learned potential quenched and r²SCAN relaxed. r²SCAN found the structures, and the hybrids are single points there. DD-PBE0 has 1/ε∞ of exact exchange, and HISS is a double range-separated hybrid. Each site is an O that was chosen beside its cell's widest void. \"HSE06, relaxed\" is no single point, but has each structure converged again in HSE06. At each charge DFT relaxed starting structures about the site. Where a first round of those gave a form of the wanted sort, with an even number of electrons, a learned potential proposed more. The lowest form of that sort was taken, which needn't be the lowest in the cell. Where hops were searched, it then settled, step by step, into any lower minimum that it reaches with its charge kept, either over less than 0.2 eV or, if that minimum is no hop away, by a way no higher than its lowest hop. The film wasn't annealed about it. The two added O stay bonded: as a molecule at 0, a superoxide at −1 and a peroxide at −2. Unlike other even forms, the molecule was relaxed with spin, as a triplet, and has to keep at least 1.4 of its spin of 2 on its own atoms. Two separate added O may lie lower, and so may the charge −4, as two oxide ions. The first starts lay within about 3.5 Å of the chosen O, and were followed wherever they relaxed to. No dispersion correction was added, which would lower a molecule's energy in the film. Its turning and rattling are treated as harmonic vibrations, which is crude in a wide void. A formation energy has the Fermi level at the same method's conduction edge, counts O from ½O₂ at rest, and has Kumagai and Oba's correction for a charge's images. A level (q/q′) is the Fermi level at which those charges' lowest forms tie. Unless they say otherwise, levels are counted from the same method's conduction edge in the perfect cell, with its atoms at rest, so a positive one is in the band. The valence edge is that cell's highest filled level, and a level under it means that the holes would rather be in the band. Two charges' forms may lie at different places, and what is calculated from both then includes the energy of that move. A site that has no such form, as one that traps nothing, has no value. At 30 sites of ten such defects in three compositions, r²SCAN's search was repeated with up to twice the starts and other random shakes. Of their 55 forms, 51 kept their energy within 0.05 eV. The other four differed by 0.3 to 0.5 eV (20 to 35% of r²SCAN's mean gap), two each way, so a search can miss a lower form. In cells four times as large, relaxed again in r²SCAN at the lower cutoff and with no new search, 55 formation energies moved by 0.13 eV, and 39 levels by 0.12 (root mean squares; both about 9% of that gap). Those of charged added O, of two holes and of two trapped electrons moved by up to 0.5. At the same structures, 16 r²SCAN levels differed in VASP by 0.04 eV, and 47 formation energies by 0.08 (root mean squares; 3 and 6% of that gap). From each method's conduction edge, 27 two-electron levels of added O, and of N, F or Cl in an O's place, lay on average 0.60 eV higher in r²SCAN than in the RPA with G₀W₀'s edge, and 0.42 higher in HSE06 (20 and 14% of G₀W₀'s gap). DD-PBE0's and HISS's differed from the RPA's by 2 and 4% of it (root mean squares). No energy or level of this defect in an amorphous film was compared with a measurement, so those and their trends with composition are unchecked. We found no sound measured energy of a peroxide of In, Ga or Zn. In crystals, the enthalpies of making Li₂O₂, SrO₂ and BaO₂ from their metals' oxides and O₂ were compared with measured ones, at 298 K and with r²SCAN's harmonic modes. HSE06's were too high by 0.29 eV for each added O (a root mean square; 49% of their size), which misses our bar of 0.2 eV, DD-PBE0's by 49%, HISS's by 41% and r²SCAN's by 27%. HSE06's changes between metals were off by 17% of the measured changes, within our bar of 50%. HSE06's gap of amorphous InGaZnO₄ is 21% under measured ones, and DD-PBE0's and HISS's are 8 to 9% over."], "members": [{"member": "cell 1, site 143", "r²SCAN": -1.22, "HSE06": -1.28, "DD-PBE0": -2.31, "HISS": -2.2, "HSE06, relaxed": -1.37}, {"member": "cell 2, site 76", "r²SCAN": -0.3, "HSE06": -0.49, "DD-PBE0": -1.53, "HISS": -1.44, "HSE06, relaxed": -0.61}, {"member": "cell 3, site 123", "r²SCAN": -0.58, "HSE06": -0.57, "DD-PBE0": -1.56, "HISS": -1.27, "HSE06, relaxed": -0.67}, {"member": "cell 4, site 130", "r²SCAN": -0.78, "HSE06": -0.77, "DD-PBE0": -1.67, "HISS": -1.32, "HSE06, relaxed": -0.85}, {"member": "cell 5, site 79", "r²SCAN": -0.54, "HSE06": -0.55, "DD-PBE0": -1.55, "HISS": -1.29, "HSE06, relaxed": -0.62}, {"member": "cell 6, site 101", "r²SCAN": -0.44, "HSE06": -0.39, "DD-PBE0": -1.48, "HISS": -1.32, "HSE06, relaxed": -0.5}, {"member": "cell 7, site 167", "note": "One of its forms is shallow in r²SCAN.", "r²SCAN": -0.19, "HSE06": -0.34, "DD-PBE0": -1.45, "HISS": -1.38, "HSE06, relaxed": -0.44}, {"member": "cell 8, site 122", "r²SCAN": 0.05, "HSE06": 0.11, "DD-PBE0": -0.93, "HISS": -0.7, "HSE06, relaxed": 0.04}], "agreement": {"margin": 0.05, "all methods": {"on_each_member's_sign": {"agree": 7, "disagree": 1}, "on_each_pair's_order": {"agree": 14, "disagree": 8, "too_close_to_tell": 6}}, "HSE06 against r²SCAN": {"on_each_member's_sign": {"agree": 7, "disagree": 0, "too_close_to_tell": 1}, "on_each_pair's_order": {"agree": 25, "disagree": 1, "too_close_to_tell": 2}, "mean_difference": -0.035, "mean_absolute_difference_as_percent_of_the_mean_size": 13.2, "mean_absolute_difference_in_changes_between_members_as_percent_of_their_mean_size": 23.3}, "DD-PBE0 against r²SCAN": {"on_each_member's_sign": {"agree": 7, "disagree": 0, "too_close_to_tell": 1}, "on_each_pair's_order": {"agree": 23, "disagree": 0, "too_close_to_tell": 5}, "mean_difference": -1.06, "mean_absolute_difference_as_percent_of_the_mean_size": 206.8, "mean_absolute_difference_in_changes_between_members_as_percent_of_their_mean_size": 32.9}, "HISS against r²SCAN": {"on_each_member's_sign": {"agree": 7, "disagree": 0, "too_close_to_tell": 1}, "on_each_pair's_order": {"agree": 14, "disagree": 8, "too_close_to_tell": 6}, "mean_difference": -0.865, "mean_absolute_difference_as_percent_of_the_mean_size": 168.8, "mean_absolute_difference_in_changes_between_members_as_percent_of_their_mean_size": 59.6}, "HSE06, relaxed against r²SCAN": {"on_each_member's_sign": {"agree": 7, "disagree": 0, "too_close_to_tell": 1}, "on_each_pair's_order": {"agree": 25, "disagree": 1, "too_close_to_tell": 2}, "mean_difference": -0.128, "mean_absolute_difference_as_percent_of_the_mean_size": 24.9, "mean_absolute_difference_in_changes_between_members_as_percent_of_their_mean_size": 25.8}}}]}